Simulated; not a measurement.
{"formula": "MnF2", "space_group": "P4_2/mnm", "property": "electric field gradients and quadrupole couplings", "method": {"name": "r²SCAN+U (U = 1.7 eV on Mn)", "program": "dft", "known_error": "In our tests on 74 crystals, none a known magnet or with a U, 83 quadrupole couplings lay typically 10% from the measured ones, but small ones can be far off, and in four salts with nearly degenerate d orbitals Fe's Mössbauer splittings were mostly 1.6 to 3 times too large."}, "notes": ["The gradients are for atoms at rest. Vzz is the tensor's principal value of largest size. A coupling is the size of eQVzz/h, for the isotope's tabulated quadrupole moment Q (Stone, IAEA, INDC(NDS)-0833, 2021).", "The gradients are those of the magnetic state, whose order, uneven filling of the orbitals or slight distortion can give a site a gradient or an asymmetry that the structure's symmetry forbids. Where it makes a site's atoms differ, the largest is given. An NQR line leaves out the hyperfine field of that order, which would split it.", "The remaining notes are on the crystal's structure and ground state.", "In our tests on five chlorides and bromides, the gap in r²SCAN with a U was up to 1.5 eV too narrow. We have tested no fluoride, whose gap may be several eV too narrow.", "r²SCAN+U can choose the wrong magnetic order, or give one to a crystal that really has none."], "values": {"sites": {"Mn": {"Vzz_1e21_V_per_m2": 2.64, "asymmetry": 0.15, "Vzz_axis": "at right angles to c", "isotope": "55Mn", "quadrupole_coupling_size_MHz": 21.0, "highest_NQR_line_MHz": 6.28}, "F": {"Vzz_1e21_V_per_m2": -5.69, "asymmetry": 0.35}}}, "structure": {"cell": {"a": 4.887, "c": 3.319}, "sites": [["Mn", "2a", 0, 0, 0], ["F", "4f", 0.3051, 0.3051, 0]], "relaxed_in": "r²SCAN+U (U = 1.7 eV on Mn)", "starting_structure": "a measured one from the Crystallography Open Database"}, "ground_state": {"method": "r²SCAN+U", "program": "dft", "energy_above_hull_meV_per_atom": 0, "magnetic_order": "antiferromagnetic"}, "notes_on_the_results": {"notes": ["By Löwdin's projections, Mn's d orbitals hold 5.19 electrons, and dxy + dx²−y² − (dxz + dyz)/2 − dz² is +0.02, with z along the axis of Vzz. These counts move charge from anions to cations, so they compare only between sites with like neighbours, and to about 0.03 electron. A positive imbalance makes Vzz more positive, but uneven p orbitals, which aren't counted, often outweigh it."]}, "run_times": {"this_property": ["r²SCAN+U single point with electric field gradients (6 atoms, 448 k-points, spin-polarised): 12 s on 4 vCPUs (AMD EPYC).", "r²SCAN+U single point (6 atoms, 448 k-points, spin-polarised): 13 s on 4 vCPUs (AMD EPYC).", "Together these used 1.7 vCPU-minutes."]}}